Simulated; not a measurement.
{"property": "core-level binding energies and their shifts (XPS)", "surface": "bare Pd(111)", "species": "iPrOH (isopropanol), adsorbed whole. Its O is bonded to 1 Pd of the surface.", "structure_from": "r²SCAN+rVV10 in our DFT code relaxed it, after a search with a learned potential. It's the lowest structure found in which the adsorbate stays whole, and its reactions, which may lead lower, weren't searched for. In that functional it lies at -0.95 eV from the clean slab and the free adsorbate.", "series": ["Core levels after adsorption of water and the alcohols, ROH, on bare Pd(111), changing the group R", "Core levels after adsorption of iPrOH on the close-packed faces of bare metals, changing the metal"], "slab": "The slab was cut from the bulk crystal, with 4 atomic layers. The lowest 2 are held at the bulk's places. Here its cell has 64 Pd, 3 C, O and 8 H in all, on 1.05 nm², which makes 0.95 of the added species per nm².", "definition": "A binding energy is the energy that takes one electron out of that atom's core shell, with the other electrons relaxed and the nuclei held, as in the main line of an X-ray photoelectron spectrum (XPS). It counts from the Fermi level. For a shift from a gas, the clean face's work function is added. A shift is this line less the other, so that a positive one is a higher binding energy. Its initial-state part is the change in the depth of the shell's Kohn–Sham level without a hole, and its final-state part is the rest, which is negative where the hole is better screened. Satellites, multiplets and vibrations are left out.", "method": "Plane-wave PAW DFT in VASP 6.6.1, in r²SCAN, RPBE and PBEsol, all on that one structure, with a cutoff of 450 eV, real-space projectors, Gaussian smearing of 0.15 eV, a shifted 3×3 mesh, and the Coulomb kernel cut off across the vacuum. The PAW files are Pd, C, O and H. Each energy is the difference of two self-consistent total energies, with and without the hole (ΔSCF). The hole is spherical and has no spin, and the rest of the core is frozen. The runs have no spin. The electron goes to the Fermi level. Our own classical correction, for a charge and its mirror image with the calculated dipole, takes out the repulsion of the hole's periodic images. Charges are Bader's, from critic2, and count the hole's own. They're only a rough guide to a shift, since a hole makes its atom's basin swell, and the border between two atoms of one element moves easily. So a species' gain of Bader electrons overstates what the hole draws from the slab, most of all where its atom is bonded to the surface. A bond here is a distance within about 0.4 Å of the sum of two covalent radii.", "scale": "The calculation gives only differences, so each functional is made to match one measured line of each element, which no shift depends on: O 1s at 539.9 eV in H2O gas (as given by Ozaki et al., 2016); C 1s at 290.84 eV in CH4 gas (as given by Wang and Chong, 2025); Pd 3d5/2 at 335.08 eV from the Fermi level in palladium (as given by NIST Technical Note 1289).", "known_errors": "Our lab check was on faces of metals, clean and with atoms or small molecules. r²SCAN missed 19 measured shifts of the substrate's own top atoms by 0.07 eV on average, or 20% of their mean size (RPBE by 0.06 eV and PBEsol by 0.06 eV), and by 0.1 at most, and had the right sign in 15 of the 15 of 0.2 eV or more. It missed 34 binding energies by 0.20 eV on average, or 0.05% (RPBE by 0.26 eV and PBEsol by 0.27 eV), and by 0.7 at most. In a change of those from one species or surface to another it missed by 0.29 eV, or 23% of the changes' mean size. That met our own marks. On the molecules by which we chose the PAW files, r²SCAN's shifts differed on average from those of all-electron PySCF, whose whole core relaxes, by 0.03 eV for O (2%; 8 molecules; 0.05 eV in the final-state part alone), 0.05 eV for C (1%; 10 molecules; 0.03 eV in the final-state part alone) and 0.12 eV for Pd (in a shift of only 0.0; 2 molecules; 0.01 eV in the final-state part alone). In tests on Al, Cu or Ru, a line moved by 0.02 eV on average and 0.07 at most with the holes twice as far apart, at the same coverage (6 holes, in PBEsol); by 0.01 eV on average and 0.02 at most with a finer k-mesh (6 holes, in PBEsol); by 0.04 eV on average and 0.14 at most with a cutoff of 600 eV and exact projectors (6 holes, in r²SCAN). At the top of a tall species the holes' distance moved one by 0.11 eV. No thicker slab of a metal was tested. No shift of a surface species from a free molecule was checked against measurements, and such a one also has the error of the face's vacuum level. The lines are for this coverage, and include the field of the species in the other cells. In three PBEsol tests outside metals, a quarter of the coverage moved a line by 0.14 to 0.37 eV, or 14 to 27% of the species' change to the vacuum level. A line also depends on its structure: bonds 0.02 Å shorter moved one molecule's Hf 4f by 0.22 eV.", "substrate": {"about": "Its own lines are of a hole in a supercell of 64 atoms of the bulk crystal, at the slab's calculated lattice. The scales' crystals have lattices of their own, so even a pure metal's line can differ a little from the one that sets its scale.", "binding_energy_eV": {"Pd 3d5/2": {"r²SCAN": 335.09, "RPBE": 335.09, "PBEsol": 335.09}}, "clean_face's_work_function_eV": {"r²SCAN": 5.28, "RPBE": 5.08, "PBEsol": 5.4}, "work_function_with_the_species_in_r²SCAN_eV": 4.33}, "lines": [{"line": "O 1s", "atom": "O1", "which_is": "O in iPrOH, bonded to H and C, and to Pd of the surface", "atoms_like_it_with_itself": 1, "bond_lengths_ang": {"H": [0.97], "C": [1.45], "surface Pd": [2.3]}, "height_over_the_clean_face's_outermost_heavy_atom_ang": 2.3, "binding_energy_eV": {"r²SCAN": 532.35, "RPBE": 532.33, "PBEsol": 532.31}, "shifts": [{"from": "free iPrOH's O bonded to H and C", "eV": {"r²SCAN": -0.87, "RPBE": -1.05, "PBEsol": -0.86}, "initial-state_part_in_r²SCAN_eV": 2.14, "final-state_part_in_r²SCAN_eV": -3.01}], "in_r²SCAN": {"bader_charge_without_and_with_the_hole_e": [-1.15, -0.78], "species'_gain_of_bader_electrons_with_the_hole": 0.38, "correction_for_the_hole's_images_already_included_eV": -0.05}}, {"line": "C 1s", "atom": "C2", "which_is": "C in iPrOH, bonded to H, O and 2 C", "atoms_like_it_with_itself": 1, "bond_lengths_ang": {"H": [1.1], "O": [1.45], "C": [1.51, 1.51]}, "height_over_the_clean_face's_outermost_heavy_atom_ang": 3.3, "binding_energy_eV": {"r²SCAN": 286.32, "RPBE": 286.28, "PBEsol": 286.22}, "shifts": [{"from": "free iPrOH's C bonded to H, O and 2 C", "eV": {"r²SCAN": -0.65, "RPBE": -0.81, "PBEsol": -0.69}, "initial-state_part_in_r²SCAN_eV": 1.46, "final-state_part_in_r²SCAN_eV": -2.11}], "in_r²SCAN": {"bader_charge_without_and_with_the_hole_e": [0.47, -0.61], "species'_gain_of_bader_electrons_with_the_hole": 0.35, "correction_for_the_hole's_images_already_included_eV": -0.13}}, {"line": "C 1s", "atom": "C3", "which_is": "C in iPrOH, bonded to 3 H and C", "atoms_like_it_with_itself": 2, "bond_lengths_ang": {"H": [1.09, 1.09, 1.1], "C": [1.51]}, "height_over_the_clean_face's_outermost_heavy_atom_ang": 3.2, "binding_energy_eV": {"r²SCAN": 284.28, "RPBE": 284.31, "PBEsol": 284.17}, "shifts": [{"from": "free iPrOH's C bonded to 3 H and C", "eV": {"r²SCAN": -1.0, "RPBE": -1.14, "PBEsol": -1.02}, "initial-state_part_in_r²SCAN_eV": 1.26, "final-state_part_in_r²SCAN_eV": -2.26}], "in_r²SCAN": {"bader_charge_without_and_with_the_hole_e": [0.0, -1.11], "species'_gain_of_bader_electrons_with_the_hole": 0.31, "range_of_the_like_atoms'_initial-state_shifts_from_this_one_eV": [0.0, 0.1], "correction_for_the_hole's_images_already_included_eV": -0.12}}, {"line": "Pd 3d5/2", "atom": "Pd4", "which_is": "surface Pd bonded to 9 Pd, and to O of the species", "atoms_like_it_with_itself": 1, "bond_lengths_ang": {"Pd": "2.76 to 2.80", "species O": [2.3]}, "height_over_the_clean_face's_outermost_heavy_atom_ang": 0.1, "binding_energy_eV": {"r²SCAN": 334.94, "RPBE": 334.9, "PBEsol": 334.92}, "shifts": [{"from": "the substrate's own line", "eV": {"r²SCAN": -0.15, "RPBE": -0.18, "PBEsol": -0.17}, "initial-state_part_in_r²SCAN_eV": -0.16, "final-state_part_in_r²SCAN_eV": 0.01}], "in_r²SCAN": {"bader_charge_without_and_with_the_hole_e": [0.1, 0.26], "correction_for_the_hole's_images_already_included_eV": 0.0}}], "agreement_of_the_functionals": {"shifts_whose_sign_they_agree_on": 4, "shifts_whose_sign_they_disagree_on": 0, "their_mean_span": "0.13 eV, or 20% of the shifts' mean size"}, "clean_face's_top_atoms'_binding_energies_in_r²SCAN_eV": ["Pd bonded to 9 Pd, 0.0 Å deep: 334.83", "Pd bonded to 12 Pd, 2.2 Å deep: 335.02"], "structure": {"about": "In Å, with z along the outward normal. The atoms with lines are numbered, and the rest of the species and the slab's nearest atoms follow.", "cell_ang": [[11.004, 0.0, 0.0], [-5.502, 9.529, 0.0], [0.0, 0.0, 22.0]], "atoms": ["O1 0.00 0.00 0.00", "C2 0.11 -1.05 1.00", "C3 1.49 -1.64 0.87", "Pd4 0.18 -0.22 -2.28", "C -0.99 -2.08 0.84", "H 1.59 -2.17 -0.09", "H 2.26 -0.86 0.91", "H 1.68 -2.36 1.67", "H 0.01 -0.55 1.97", "H -1.98 -1.61 0.86", "H -0.88 -2.61 -0.11", "H -0.95 -2.82 1.64", "H -0.89 0.38 0.04", "Pd -1.22 -2.62 -2.34", "Pd 1.55 -2.62 -2.34", "Pd 2.94 -0.22 -2.34", "Pd 1.55 2.17 -2.34", "Pd -1.22 2.17 -2.34", "Pd 1.52 0.57 -4.57", "Pd -2.60 -0.22 -2.34", "Pd 0.16 -1.79 -4.58", "Pd -1.21 0.58 -4.58", "Pd 0.17 -4.99 -2.33", "Pd 4.30 -2.61 -2.33"]}, "run_times": ["the ground state of a slab in VASP, in PBEsol and then RPBE and then r²SCAN (76 atoms): 1,979 s on 16 vCPUs (AMD EPYC).", "a core hole of a slab in VASP, in PBEsol and then RPBE and then r²SCAN, 4 runs (76 atoms): 1,519 to 1,731 s each on 16 vCPUs (AMD EPYC, Intel Xeon)."]}